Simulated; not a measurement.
{"formula": "Tl2ZrS3", "space_group": "P2_1/m", "property": "lattice thermal conductivity", "of": {"temperature_K": 300}, "method": {"name": "the phonons' Boltzmann equation with three-phonon, four-phonon and isotope scattering, and wave-like tunnelling between branches, on forces from r²SCAN+rVV10", "program": "The DFT code, phono3py 4.13 and FourPhonon 1.3, with our own scripts for the force constants", "known_error": "In our test of r²SCAN near 300 K on 7 crystals with such strongly damped phonons, it was typically a factor of 1.4 from the measured value, and mostly too low."}, "notes": ["The conductivity is a mean over directions, for the perfect lattice as it is at 0 K, whether or not that survives to this temperature.", "The force constants were fitted to the forces in 118 randomly displaced supercells, with Born charges found by perturbation theory with r²SCAN.", "The strongest bonds set the cubic forces' share, which says little of a loosely held atom.", "The carriers' medians are weighted by the heat that each mode carries, and that of the free path needn't be the product of the other two. These medians follow whichever modes still carry the heat, so more scattering can raise them.", "The carriers' speed along a direction is only its part that way, and the figures that name no direction are of the mean.", "Branches are counted from the lowest at each wavevector.", "The phonons' mesh has 833 wavevectors, and a listed mode's share of the heat is that of all its equivalent wavevectors together. The modes nearest Γ also stand for the longer waves that the mesh misses, so their shares, and those of the lowest frequencies, depend on the mesh. The four-phonon rates are sampled at random, so the lifetime and share of a mode that is scattered mostly that way can be far off.", "Tunnelling between branches is in the conductivity, and is left out of the shares of the heat and of the medians.", "An element's sites are numbered in the order in which the structure lists them.", "Wavevectors q are in the reciprocal axes of the conventional cell.", "The vibrations are calculated without spin–orbit coupling, which can shift them with such heavy atoms.", "The remaining notes are on the crystal's structure and ground state.", "Without spin–orbit coupling, a narrow gap in r²SCAN+rVV10 of a compound of Sb, Te, Hg or Tl can be too wide as well as too narrow."], "caution": "Some of these results are doubtful; see the notes after them.", "values": {"conductivity_W_per_m_K": 0.98, "conductivity_by_axis_W_per_m_K": {"a": 0.62, "b": 1.8, "c": 0.55}, "principal_conductivities_W_per_m_K": [0.53, 0.66, 1.8], "isotopically_pure_conductivity_W_per_m_K": 0.99, "conductivity_in_100_nm_grains_W_per_m_K": 0.85, "conductivity_by_axis_within_one_100_nm_grain_W_per_m_K": {"a": 0.52, "b": 1.6, "c": 0.45}, "frequency_below_which_heat_is_carried_in_100_nm_grains_cm-1": {"50%": 41, "90%": 203}, "percent_of_heat_by_the_lowest_three_branches_in_100_nm_grains": 44, "lattice_thermal_diffusivity_mm2_per_s": 0.63, "isochoric_heat_capacity_MJ_per_m3_K": 1.55, "heat_carriers": {"median_free_path_nm": 6.0, "median_speed_km_per_s": 1.5, "median_lifetime_ps": 9.0, "percent_of_heat_capacity_that_carries_half_the_heat": 3.3}, "heat_carriers_along_the_best_direction": {"median_speed_km_per_s": 1.5, "median_lifetime_ps": 2.1, "percent_of_heat_capacity_that_carries_half_the_heat": 2.6}, "heat_carriers_along_the_worst_direction": {"median_speed_km_per_s": 1.1, "median_lifetime_ps": 14, "percent_of_heat_capacity_that_carries_half_the_heat": 0.28}, "frequency_below_which_heat_is_carried_cm-1": {"50%": 31, "90%": 180}, "percent_of_heat_by_frequency_cm-1": {"0 to 25": 40, "25 to 50": 20, "50 to 75": 5, "75 to 100": 7, "100 to 125": 9, "125 to 150": 4, "150 to 175": 3, "175 to 200": 3, "200 to 225": 2, "225 to 250": 2, "over 250": 5}, "percent_of_heat_by_branch": {"1": 18, "2": 18, "3": 16, "4": 2, "5": 2, "6": 1, "7 to 36": 43}, "modes_that_carry_the_most_heat": [{"branch": 3, "at": "q = (0, 1/17, 0)", "equivalent_wavevectors": 2, "frequency_cm-1": 18, "speed_km_per_s": 3.0, "lifetime_ps": 46, "percent_of_heat": 3.0}, {"branch": 3, "at": "q = (0, 1/17, 1/7)", "equivalent_wavevectors": 4, "frequency_cm-1": 21, "speed_km_per_s": 2.7, "lifetime_ps": 22, "percent_of_heat": 1.9}, {"branch": 3, "at": "q = (0, 0, 1/7)", "equivalent_wavevectors": 2, "frequency_cm-1": 12, "speed_km_per_s": 2.6, "lifetime_ps": 41, "percent_of_heat": 1.7}, {"branch": 2, "at": "q = (0, 1/17, 1/7)", "equivalent_wavevectors": 4, "frequency_cm-1": 12, "speed_km_per_s": 2.0, "lifetime_ps": 32, "percent_of_heat": 1.6}, {"branch": 3, "at": "q = (1/7, 0, 0)", "equivalent_wavevectors": 2, "frequency_cm-1": 19, "speed_km_per_s": 2.9, "lifetime_ps": 18, "percent_of_heat": 1.4}, {"branch": 2, "at": "q = (1/7, 1/17, 1/7)", "equivalent_wavevectors": 4, "frequency_cm-1": 18, "speed_km_per_s": 2.2, "lifetime_ps": 23, "percent_of_heat": 1.3}, {"branch": 1, "at": "q = (1/7, 1/17, 0)", "equivalent_wavevectors": 4, "frequency_cm-1": 13, "speed_km_per_s": 1.6, "lifetime_ps": 36, "percent_of_heat": 1.2}, {"branch": 2, "at": "q = (1/7, 1/17, 0)", "equivalent_wavevectors": 4, "frequency_cm-1": 17, "speed_km_per_s": 2.0, "lifetime_ps": 19, "percent_of_heat": 1.0}], "heat_capacity_weighted_anharmonic_linewidth_percent_of_frequency": 4.3, "cubic_forces_at_classical_thermal_displacements_percent_of_harmonic": 21, "four_phonon_percent_of_heat_carrying_phonons_scattering": 17, "tunnelling_percent_of_conductivity": 16}, "structure": {"cell": {"a": 7.897, "b": 3.77, "c": 10.273, "beta": 97.35}, "sites": [["Tl", "2e", 0.0628, 0.25, 0.1609], ["Tl", "2e", 0.7508, 0.25, 0.5032], ["Zr", "2e", 0.4118, 0.25, 0.8353], ["S", "2e", 0.1358, 0.25, 0.6916], ["S", "2e", 0.456, 0.25, 0.2873], ["S", "2e", 0.6896, 0.25, 0.0154]], "relaxed_in": "r²SCAN+rVV10", "starting_structure": "a measured one from the Crystallography Open Database"}, "ground_state": {"method": "r²SCAN+rVV10", "program": "dft", "energy_above_hull_meV_per_atom": 0, "magnetic_order": "none"}, "notes_on_the_results": {"notes": ["The direction of the lowest principal value lies 23° from c.", "The conductivity would be 22% higher without four-phonon scattering, and 2% lower in the relaxation-time approximation.", "Our own correction for the longest sound waves, which phono3py's mesh samples poorly, gives 8% of the conductivity.", "The grains' walls are taken to scatter every phonon. The conductivity in grains includes 0.15 W/(m K) of tunnelling, which was calculated again with the walls' scattering added to the modes' widths. The values by axis within one grain include tunnelling.", "Tunnelling isn't calculated again for the mean values without four-phonon scattering and with one isotope of each element, but is held at 0.15 W/(m K).", "By the fitted force constants, the lowest optical mode at Γ is 31 cm⁻¹, moving the atoms mostly along b, with 97% of its kinetic energy on Tl (50% on Tl2 and 47% on Tl1); and the lowest mode of the waves that double the cell, at q = (1/2, 0, 0), is 21 cm⁻¹, moving the atoms mostly along b, with 73% of its kinetic energy on Tl (56% on Tl2 and 17% on Tl1), 14% on S and 13% on Zr. Under 40 cm⁻¹ the fit can be off by tens of cm⁻¹, and can hide a weak instability. A mode can be low because its atoms are heavy, so these shares needn't show which atom is held most loosely.", "At 300 K its phonons are strongly damped. Heat then also shifts their frequencies, which is left out, and can change the value by a third or more.", "A separate calculation of its harmonic spectrum, by frozen waves, found no imaginary mode at its own wavevectors."]}, "run_times": {"this_property": ["Drawing of randomly displaced supercells: 2 s on 4 vCPUs (AMD EPYC).", "r²SCAN+rVV10 single point, 122 runs: from 7 s (36 atoms, 2×2×2 k-mesh) to 31 s (60 atoms, 18 k-points) on 16 vCPUs (AMD EPYC), summing to 29 min.", "r²SCAN DFPT permittivity and Born charges with their ground state (12 atoms, 72 k-points, further k-points of its own for the field's response): 56 s on 16 vCPUs (AMD EPYC).", "phono3py and FourPhonon, phonon Boltzmann transport with three-phonon scattering and randomly sampled four-phonon processes, after a fit of force constants to given forces (12 atoms, 833 three-phonon q-points): 6.0 min on 16 vCPUs (Intel Xeon).", "Together these used 9.5 vCPU-hours."]}}